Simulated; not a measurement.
{"formula": "Ag2GaAlS4", "space_group": "I-4", "property": "point defect", "of": {"defect": "Cr on Ga's site"}, "method": {"name": "HSE06 supercell at one k-point, with the atoms held where r²SCAN left them after a search in PBEsol, and corrected for its size", "program": "VASP 6.6.1, with our DFT code for the band gap and the permittivities, and pydefect 0.10.1 for the correction", "known_error": "Twelve levels of V to Ni in five semiconductors, none an oxide or halide, lay 0.2 eV too near the valence band on average and up to 0.75."}, "notes": ["Charges from +3 to −3 were calculated, in a supercell of 48 atoms whose images lie 10.5 Å apart. There, at one mean-value k-point, away from Γ, VASP relaxed 34 defect structures with PBEsol, and then, with r²SCAN, the best at each charge that the defect held. A relaxation stops, often at its first step in the second functional, once it is predicted to gain under 4 meV more in the first or 8 meV in the second, and that gain is counted. One that runs out of steps may have up to 50 meV left. The size correction (after Kumagai and Oba) uses a static permittivity of 8.2 to 8.3 by axis.", "Where Cr has a partly filled d or f shell, its levels are less sure, since its structures and spins are r²SCAN's, and a hybrid too can misplace such a shell.", "Only the nearest neighbours are listed, so longer bonds may be left out.", "The remaining notes are on the crystal's structure and ground state.", "r²SCAN puts Cu's and Ag's filled d levels too high, so such a compound's gap is typically 0.6 to 1.1 eV too narrow, and can close."], "caution": "Some of these results are doubtful; see the notes after them.", "values": {"host_band_gap_eV": 2.71, "stable_charges": [1, 0, -1], "transition_levels": [{"charges": "+1/0", "above_valence_band_eV": 0.44, "below_conduction_band_eV": 2.27}, {"charges": "0/-1", "above_valence_band_eV": 1.55, "below_conduction_band_eV": 1.15}]}, "structure": {"cell": {"a": 5.745, "c": 10.36}, "sites": [["Ag", "2a", 0, 0, 0], ["Ag", "2c", 0, 0.5, 0.25], ["Ga", "2b", 0, 0, 0.5], ["Al", "2d", 0, 0.5, 0.75], ["S", "8g", 0.2078, 0.2514, 0.6262]], "relaxed_in": "r²SCAN", "starting_structure": "a calculated one from the Open Quantum Materials Database"}, "ground_state": {"method": "r²SCAN", "program": "our DFT code", "energy_above_hull_meV_per_atom": 1, "magnetic_order": "none"}, "notes_on_the_results": {"notes": ["VASP then ran HSE06 on four of the defect's structures and on the perfect cell, with the atoms held. Those are the states that were stable in r²SCAN or might become so, and the hybrid hasn't tested any other charge. The valence-band top is the perfect cell's highest level, moved by r²SCAN's step from its k-point to the true top, and the gap of 2.7 eV is HSE06's by our DFT code.", "As the Fermi level rises through the gap, the defect's charge goes from +1 to 0, then −1. (+1/0) lies 0.44 eV above the valence-band top and 2.27 eV below the conduction-band bottom. (0/−1) lies 1.55 eV above the valence-band top and 1.15 eV below the conduction-band bottom.", "Counting from the valence-band top, the study from r²SCAN's energies, in the same gap, has (+1/0) at 0.89 eV; (0/−1) at 1.92 eV.", "At a charge of +1, with two unpaired electrons and 81% of the atoms' spin on one Cr, it has 4 S at 2.23 Å, where Ga had 4 S at 2.28 Å. At a charge of 0, with three unpaired electrons and 91% of the atoms' spin on one Cr, it has 4 S at 2.30 Å, where Ga had 4 S at 2.28 Å. At a charge of −1, with four unpaired electrons and 96% of the atoms' spin on one Cr, it has 4 S at 2.38 Å, where Ga had 4 S at 2.28 Å.", "HSE06 often makes so wide a gap too narrow, by a few tenths of an eV or, in the widest, by over 2 eV, so levels may lie further from one edge or both than is given, and one just inside the true gap may be missed."]}, "run_times": {"this_property": ["Our DFT code, r²SCAN single point (8 atoms, 4×4×4 k-mesh): 5 s on 4 vCPUs (Intel Xeon 6975P-C).", "Our DFT code, HSE06 single point with band energies (8 atoms, 4×4×4 k-mesh, bands at 2 k-points): 46 s on 16 vCPUs (AMD EPYC).", "Our DFT code, r²SCAN single point with band energies (8 atoms, 5×5×5 k-mesh, bands at 4 k-points): 10 s on 4 vCPUs (AMD EPYC).", "Our DFT code, r²SCAN DFPT Γ-point phonons, permittivity and Born charges with their ground state (8 atoms, 5×5×5 k-mesh, further k-points of its own for the field's response): 37 s on 16 vCPUs (AMD EPYC).", "pydefect, finite-size charge corrections, 39 runs: 1 to 4 s each on 4 vCPUs, summing to 88 s.", "Its runs, timed or not, include those on the perfect crystal, and the semilocal search for the defect's structures."]}}